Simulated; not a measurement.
{"formula": "MgHgSe2", "space_group": "Pmn2_1", "property": "refractive index and optical absorption", "method": {"name": "r²SCAN+rVV10 by independent particles, moved to HSE06's gap, without excitons, local fields, phonons or spin–orbit coupling", "program": "dft", "known_error": "In our tests on 54 crystals with direct gaps over 1.2 eV, it missed the refractive index measured below the gap by 3% on average, while Abbe numbers were about a quarter too high, and absorption near the edge was often only half the measured."}, "notes": ["If p, d or f levels of Hg form a band edge, spin–orbit coupling mixes them, which can shrink the spread between polarisations.", "The onsets share the error of HSE06's gap. In our tests on 150 semiconductors to which it gave 1 to 4 eV, HSE06 missed the measured gap by 0.3 eV on average, and was up to about 1 eV too narrow in ionic ones.", "The remaining notes are on the crystal's structure and ground state.", "Without spin–orbit coupling, a narrow gap in r²SCAN+rVV10 of a compound of Sb, Te, Hg or Tl can be too wide as well as too narrow."], "caution": "Some of these results are doubtful; see the notes after them.", "values": {"refractive_index_at_long_wavelengths": 2.54, "electronic_permittivity": 6.44, "refractive_index_at_589_nm": 2.77, "refractive_index_at_589_nm_by_polarisation": {"along a": 2.73, "along b": 2.77, "along c": 2.8}, "birefringence_at_long_wavelengths": 0.06, "birefringence_at_589_nm": 0.067, "abbe_number": null, "onset_of_direct_absorption_at_1_per_μm_eV": 1.39, "onset_above_band_gap_eV": 0.07, "onset_of_direct_absorption_at_10_per_μm_eV": 2.54, "direct_absorption_at_589_nm_per_μm": 6.7, "efficiency_of_an_ideal_solar_cell_0.5_μm_thick_by_direct_absorption_percent": 30.1}, "structure": {"cell": {"a": 4.292, "b": 7.333, "c": 6.979}, "sites": [["Mg", "2a", 0, 0.0803, 0], ["Hg", "2a", 0, 0.4085, 0.4966], ["Se", "2a", 0, 0.0663, 0.3677], ["Se", "2a", 0, 0.4105, 0.8789]], "relaxed_in": "r²SCAN+rVV10", "starting_structure": "a calculated one from the Alexandria database"}, "ground_state": {"method": "r²SCAN+rVV10", "program": "dft", "energy_above_hull_meV_per_atom": 35, "magnetic_order": "none"}, "notes_on_the_results": {"notes": ["Every transition is moved up by 0.47 eV, which makes the least direct gap 1.32 eV, as in HSE06. That is also its band gap.", "The transition across r²SCAN+rVV10's least direct gap, at Γ, is allowed: its Kane energy 2|p|²/m is 2.80 eV, as a mean over polarisations (8.4 along a, 0.00 along b and 0.00 along c).", "Some polarisation reaches 1 per μm at 1.33 eV, and at 1.65 eV all of them do, a spread of 0.32 eV. By axis, it is first reached at 1.33 eV along a, 1.61 eV along b and 1.65 eV along c.", "Up to 8 eV, the mean ε₂, smoothed, has peaks of 7.0 at 4.1 eV and 8.7 at 6.7 eV.", "Light of 589 nm lies above the direct gap, so the index there is the real part of a complex one, which we haven't tested and which can change fast with the wavelength. The mean index doesn't rise from 656 nm to 486, where it is 2.79 and 2.78, so it has no Abbe number.", "Sunlight (AM1.5G) offers 35.5 mA/cm² above the band gap of 1.32 eV, of which a film 500 nm thick on a mirror, with no reflection at its front, absorbs 32.1. With only the radiative loss of a perfect absorber with that gap, a film's efficiency would be 30.1%.", "Spin–orbit coupling, which is left out, narrows the least direct gap by 0.06 eV, and may move the onsets by as much."]}, "run_times": {"this_property": ["HSE06 single point with band energies (8 atoms, 72 k-points, bands at 1 k-point): 32 s on 16 vCPUs (AMD EPYC).", "r²SCAN+rVV10 single point with independent-particle optics, 2 runs (8 atoms, 160 k-points): 31 s (1 k-point for the optics, 13 empty bands) and 6.9 min (40 empty bands) on 4 vCPUs (AMD EPYC).", "Together these used 38 vCPU-minutes."]}}